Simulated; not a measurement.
{"formula": "NiIr3Sb8", "space_group": "P2/m", "property": "optical response and colour of a metal", "method": {"name": "r²SCAN", "program": "dft", "known_error": "In our tests on 21 metals, its reflectance near 633 nm missed the measured one by 4 percentage points in the median, but by 19 to 28 in copper, TiN and AuAl₂, and in an earlier test by 38 in VN."}, "notes": ["The spectrum is that of independent particles, without local fields or spin–orbit coupling. The free electrons' damping isn't calculated, but taken as 0.1 eV. The transitions between bands are smeared by 0.1 eV, and their lifetimes, which would smooth peaks and dips, are left out.", "A reflectance is a flat surface's at normal incidence, and the colour is that of its mirror reflection in daylight. They and ε are means over polarisations. The film is free-standing and has that mean ε, and the sunlight is AM1.5G. The sphere is far smaller than the wavelength, and a value for a range is a mean over photon energy. The dip is the lowest clear local minimum from 390 to 750 nm, and its place is only rough.", "The lowest plasmon is taken as the first energy at which ε₁ rises through zero with an ε₂ under 2, or under 5 if that zero is sharp. The strongest peak of energy loss can lie far higher. Over 8 eV ε₁ often grazes zero, so the plasmon can be many eV wide, and another zero could have counted. Its energy hasn't been tested against measurement."], "values": {"unscreened_plasma_energy_of_free_electrons_eV": 3.66, "least_unscreened_plasma_energy_over_polarisations_eV": 2.55, "polarisation_of_plasmon_and_onset": "in the direction in which the crystal conducts best", "lowest_plasmon_eV": 18.31, "interband_onset_eV": null, "reflectance_percent": {"450 nm": 48, "550 nm": 45, "633 nm": 44, "650 nm": 44}, "permittivity_at_633_nm": {"ε1": 12, "ε2": 16}, "dip_in_reflectance": {"wavelength_nm": 670, "reflectance_percent": 44}, "interband_ε2": {"0.5 eV": 19, "0.75 eV": 17, "1 eV": 18, "1.25 eV": 16, "1.5 eV": 15, "2 eV": 16, "3 eV": 25, "5 eV": 11}, "colour_CIELAB": {"L*": 73, "a*": 1, "b*": -3, "C*": 3}, "sunlight_absorbed_by_an_opaque_piece_percent": 51, "daylight_through_a_10_nm_film_percent": 25, "width_of_hyperbolic_range_eV": 0.0, "absorption_of_a_small_sphere_in_water_um2_per_um3": {"400 to 700 nm": 8.6, "700 to 1350 nm": 5.5}, "mean_interband_ε2_from_800_to_2500_nm": 17}, "structure": {"cell": {"a": 5.412, "b": 3.806, "c": 13.036, "beta": 89.94}, "sites": [["Ni", "1a", 0, 0, 0], ["Ir", "1c", 0, 0, 0.5], ["Ir", "2n", 0.4985, 0.5, 0.7535], ["Sb", "2m", 0.2025, 0, 0.1776], ["Sb", "2m", 0.2057, 0, 0.6826], ["Sb", "2n", 0.2859, 0.5, 0.9345], ["Sb", "2n", 0.2963, 0.5, 0.4304]], "relaxed_in": "r²SCAN", "starting_structure": "a calculated one, made by putting other elements into a structure from the Materials Project or the Crystallography Open Database and relaxing it with the learned potential PET-OMat"}, "ground_state": {"method": "r²SCAN", "program": "dft", "energy_above_hull_meV_per_atom": 49, "magnetic_order": "none"}, "notes_on_the_results": {"notes": ["The free electrons' plasma energy is 3.66 eV (4.6 along b, 3.6 at 7° from a and 2.5 nearly perpendicular to the ab plane). The plasmon is given for light polarised in the direction in which the crystal conducts best. That polarisation's ε₁ first rises through zero at 0.89 eV, but with an ε₂ of 18 that is too damped to count as a plasmon. The lowest zero that is sharp, or has little loss, is the plasmon at 18.31 eV.", "Up to 8 eV, the mean ε₂ of the transitions between bands has a local peak of 25 at 3.1 eV. For light polarised in the direction in which the crystal conducts best, the ε₂ of the transitions between bands is already over 1 at 0.3 eV, the lowest energy that is looked at, so no onset is given. A clear window, in which it stays under 1 just above the plasmon, is looked for only where the plasmon lies under 5 eV.", "At 633 nm, depending on the polarisation, the reflectance runs from 42 to 48%, a contrast of 6 points.", "The absorption of a small sphere of it in water has no strong, clear peak between 0.5 and 5 eV, but rises to 50 μm² per μm³ by 5 eV. The sphere's plasmon needs ε₁ near −3.5 and a small ε₂.", "From 0.58 eV to 1.18 eV, ε₁ is negative for one polarisation and positive for another, and that is the widest of several such stretches. But to count as hyperbolic it has to be larger in size than ε₂ in both, and no such range is 0.05 eV wide. Within that stretch it comes nearest at 0.73 eV, where ε is −15 + 21i along b and 10 + 15i nearly perpendicular to the ab plane."]}, "run_times": {"this_property": ["r²SCAN single point with independent-particle optics (12 atoms, 224 k-points, 56-point k-mesh for the optics, 192 bands, k·p interpolation between the k-points): 53 s on 16 vCPUs (AMD EPYC)."]}}